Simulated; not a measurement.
{"formula": "BaAgAu", "space_group": "P-6m2", "property": "optical response and colour of a metal", "method": {"name": "r²SCAN", "program": "dft", "known_error": "In our tests on 21 metals, its reflectance near 633 nm missed the measured one by 4 percentage points in the median, but by 19 to 28 in copper, TiN and AuAl₂, and in an earlier test by 38 in VN."}, "notes": ["The spectrum is that of independent particles, without local fields or spin–orbit coupling. The free electrons' damping isn't calculated, but taken as 0.1 eV. The transitions between bands are smeared by 0.1 eV, and their lifetimes, which would smooth peaks and dips, are left out.", "A reflectance is a flat surface's at normal incidence, and the colour is that of its mirror reflection in daylight. They and ε are means over polarisations. The film is free-standing and has that mean ε, and the sunlight is AM1.5G. The sphere is far smaller than the wavelength, and a value for a range is a mean over photon energy.", "r²SCAN puts the filled d bands of Ag and Au too high, so any transitions from them begin too low, in a true metal by some tenths of an eV.", "The lowest plasmon is taken as the first energy at which ε₁ rises through zero with an ε₂ under 2, or under 5 if that zero is sharp. The strongest peak of energy loss can lie far higher."], "values": {"unscreened_plasma_energy_of_free_electrons_eV": 3.94, "least_unscreened_plasma_energy_over_polarisations_eV": 3.06, "polarisation_of_plasmon_and_onset": "across c", "lowest_plasmon_eV": 7.32, "interband_onset_eV": null, "reflectance_percent": {"450 nm": 52, "550 nm": 56, "633 nm": 56, "650 nm": 56}, "permittivity_at_633_nm": {"ε1": -6.4, "ε2": 16}, "interband_ε2": {"0.5 eV": 28, "0.75 eV": 27, "1 eV": 13, "1.25 eV": 13, "1.5 eV": 16, "2 eV": 14, "3 eV": 3.1, "5 eV": 4.2}, "plasmonic_quality_−ε1/ε2_at_633_nm": 0.41, "colour_CIELAB": {"L*": 80, "a*": -3, "b*": 4, "C*": 5}, "sunlight_absorbed_by_an_opaque_piece_percent": 47, "daylight_through_a_10_nm_film_percent": 36, "width_of_hyperbolic_range_eV": 0.0, "absorption_of_a_small_sphere_in_water_um2_per_um3": {"400 to 700 nm": 34, "700 to 1350 nm": 8.6}, "mean_interband_ε2_from_800_to_2500_nm": 18}, "structure": {"cell": {"a": 4.834, "c": 4.288}, "sites": [["Ba", "1a", 0, 0, 0], ["Ag", "1d", "1/3", "2/3", 0.5], ["Au", "1f", "2/3", "1/3", 0.5]], "relaxed_in": "r²SCAN", "starting_structure": "a calculated one from the Open Quantum Materials Database"}, "ground_state": {"method": "r²SCAN", "program": "dft", "energy_above_hull_meV_per_atom": 0, "magnetic_order": "none"}, "notes_on_the_results": {"notes": ["The free electrons' plasma energy is 3.94 eV (4.3 across c and 3.1 along c). The plasmon is given for light polarised across c, where the crystal conducts best. That polarisation's ε₁ first rises through zero at 1.19 eV, but with an ε₂ of 15 that is too damped to count as a plasmon. The lowest zero that is sharp, or has little loss, is the plasmon at 7.32 eV. By axis, the lowest plasmons are: 7.32 eV (a zero at 1.19 eV is too damped) across c and 7.77 eV (a zero at 1.24 eV is too damped) along c.", "Up to 8 eV, the mean ε₂ of the transitions between bands has local peaks of 28 at 0.6 eV, 22 at 1.8 eV, 5.7 at 4.5 eV and 5.2 at 5.4 eV. For light polarised across c, the ε₂ of the transitions between bands is already over 1 at 0.3 eV, the lowest energy that is looked at, so no onset is given. A clear window, in which it stays under 1 just above the plasmon, is looked for only where the plasmon lies under 5 eV.", "At 633 nm, by axis, ε is −10 + 19i across c and 1.5 + 8.8i along c. Depending on the polarisation, it reflects 65% across c and 37% along c, a contrast of 28 points.", "Between 0.5 and 5 eV, a small sphere of it in water absorbs with its most prominent peak at 2.95 eV, where its cross-section for each volume is 80 μm² per μm³ and ε is −3.1 + 2.9i for the polarisation that absorbs most. The sphere's plasmon needs ε₁ near −3.5 and a small ε₂.", "From 1.73 eV to 3.27 eV, ε₁ is negative for one polarisation and positive for another, and that is the widest of several such stretches. But to count as hyperbolic it has to be larger in size than ε₂ in both, and no such range is 0.05 eV wide. Within that stretch it comes nearest at 3.05 eV, where ε is −2.0 + 2.8i across c and 2.6 + 3.8i along c."]}, "run_times": {"this_property": ["r²SCAN single point with independent-particle optics (3 atoms, 810 k-points, 30 empty bands, k·p interpolation between the k-points): 9.6 min on 4 vCPUs (AMD EPYC)."]}}